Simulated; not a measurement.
{"formula": "AgIn5S8", "space_group": "F-43m", "property": "point defect", "of": {"defect": "In on S's site", "site": ["S", "16e", 0.3839, 0.3839, 0.3839]}, "method": {"name": "r²SCAN supercell at one k-point, searched from several starting structures in PBEsol, corrected for its size, and set against HSE06's band edges", "program": "VASP 6.6.1, with our DFT code for the band edges and the permittivity, and pydefect 0.10.1 for the correction"}, "notes": ["The remaining notes are on the crystal's structure and ground state.", "r²SCAN puts Cu's and Ag's filled d levels too high, so such a compound's gap is typically 0.6 to 1.1 eV too narrow, and can close."], "caution": "Some of these results are doubtful; see the notes after them.", "values": {"host_band_gap_eV": 0.95, "stable_charges": [3, 2, 1, 0], "further_charges_may_be_stable": true, "transition_levels": [{"charges": "+3/+2", "above_valence_band_eV": 0.85, "below_conduction_band_eV": 0.1, "kind": "shallow donor"}, {"charges": "+2/+1", "above_valence_band_eV": 0.9, "below_conduction_band_eV": 0.05, "kind": "shallow donor"}, {"charges": "+1/0", "above_valence_band_eV": 0.94, "below_conduction_band_eV": 0.01, "kind": "shallow donor"}], "formation_energy_with_fermi_level_at_valence_band_top_eV": {"+3": -1.69, "+2": -0.84, "+1": 0.07, "0": 1.0}, "formation_energy_with_fermi_level_in_mid_gap_eV": null, "growth_for_these_energies": {"favours_the_defect": "most", "chemical_potentials_from_elements_at_0_K_eV": {"In": -0.36, "S": -1.04}, "in_equilibrium_with": ["elemental Ag", "solid InS from the Materials Project"]}, "opposite_growth": {"chemical_potentials_from_elements_at_0_K_eV": {"In": -1.96, "S": 0.0}, "in_equilibrium_with": ["elemental S", "solid AgInS₂ from the Materials Project"], "adds_to_formation_energy_eV": 2.64}}, "structure": {"cell": {"a": 10.882}, "sites": [["Ag", "4a", 0, 0, 0], ["In", "4c", 0.25, 0.25, 0.25], ["In", "16e", 0.6309, 0.6309, 0.6309], ["S", "16e", 0.3839, 0.3839, 0.3839], ["S", "16e", 0.8676, 0.8676, 0.8676]], "relaxed_in": "r²SCAN", "starting_structure": "a calculated one from the Materials Project"}, "ground_state": {"method": "r²SCAN", "program": "our DFT code", "energy_above_hull_meV_per_atom": 0, "magnetic_order": "none"}, "notes_on_the_results": {"notes": ["Charges from +3 to −3 were calculated, in a supercell of 56 atoms whose images lie 10.9 Å apart. There, at one mean-value k-point, away from Γ, VASP relaxed 26 defect structures with PBEsol, and then, with r²SCAN, the best at each charge that the defect held. A relaxation stops, often at its first step in the second functional, once it is predicted to gain under 4 meV more in the first or 8 meV in the second, and that gain is counted. One that runs out of steps may have up to 50 meV left. The size correction (after Kumagai and Oba) uses a static permittivity of 12.8, from our DFT code's perturbation theory with r²SCAN. That functional gives this crystal a direct gap of only 0.51 eV, so the permittivity is a rough one, from a coarse k-mesh that avoids the points of high symmetry. Of two sites it is on the one that is lowest at a charge of −3, by 0.61 eV in PBEsol. Its other charges were started only there, and on another site its levels may differ.", "Aligned by the mean electrostatic potential, HSE06's valence-band top lies 0.45 eV below r²SCAN's, and its conduction-band bottom 0.08 eV above r²SCAN's, whose gap is 0.43 eV with the supercell's settings. Unless it is said below, a deep level stays put while those edges move, so its depth changes by that edge's shift.", "The level (+3/+2) is shallow: no deeper state of its electron was found by a search that began in PBEsol, and a hydrogen-like model with a calculated band mass of 0.14 free-electron masses binds it by roughly 0.1 eV. The level (+2/+1) is shallow: no deeper state of its electron was found by a search that began in PBEsol, and a hydrogen-like model with a calculated band mass of 0.14 free-electron masses binds it by roughly 0.046 eV. The level (+1/0) is shallow: no deeper state of its electron was found by a search that began in PBEsol, and a hydrogen-like model with a calculated band mass of 0.14 free-electron masses binds it by roughly 0.011 eV.", "At a charge of +3, it has 4 S at 2.97 to 3.06 Å, 1 Ag at 3.24 Å and 3 In at 3.56 to 3.63 Å, where S had 4 In at 2.52 to 2.70 Å (of which 1 In is now 4.64 Å away), and lies 1.7 Å off the site, and one In atom has moved 2.1 Å away from the defect's site.", "A separate search, for the crystal's doping limits, found this defect lower, with a formation energy at the valence-band top of −1.96 eV at a charge of +3, though perhaps on another site. So a stable charge or a level may be missing or wrong here.", "These numbers aren't settled, and are only for information. In mid-gap the formation energy came out at −0.26 eV.", "With the Fermi level at the valence-band top, the formation energy is 4.05 eV at a charge of −1, 6.03 eV at −2 and 8.24 eV at −3. By these runs those charges are never stable, and in a larger cell the defect may not keep them.", "With the Fermi level less than 0.56 eV above the valence-band top its energy is below zero, so it would form until it had pushed the Fermi level back.", "No charge more positive than +3 was calculated, though it may reach one, so a level may be missing, and the formation energy too high. Only the nearest neighbours are listed, so longer bonds may be left out.", "The remaining notes are on the crystal's structure and ground state.", "Learned potentials relaxed some other structures of this formula and put them higher, and DFT didn't calculate them, so one may still be lower."], "on_the_method": {"known_error": "This sort of defect wasn't checked systematically, but donors' levels deeper than 0.1 eV were 0.4 eV from measured ones on average, and anion vacancies' 0.6 eV; formation energies were 0.5 eV off for Schottky and Frenkel pairs, nearly all in halides, and a like calculation of neutral oxygen vacancies was 0.8 eV off."}}, "run_times": {"this_property": ["Our DFT code, r²SCAN single point (14 atoms, 3×3×3 k-mesh): 5 s on 4 vCPUs (AMD EPYC 9R45).", "Our DFT code, HSE06 single point with band energies (14 atoms, 4×4×4 k-mesh, bands at 1 k-point): 77 s on 16 vCPUs (Intel Xeon).", "Our DFT code, HSE06 single point (14 atoms, 4×4×4 k-mesh): 43 s on 16 vCPUs (Intel Xeon).", "Our DFT code, r²SCAN single point with band energies (14 atoms, 4×4×4 k-mesh, bands at 4 k-points): 20 s on 4 vCPUs (Intel Xeon).", "Our DFT code, r²SCAN DFPT permittivity and Born charges with their ground state (14 atoms, 3×3×3 k-mesh): 5.4 min on 4 vCPUs (Intel Xeon).", "Our DFT code, r²SCAN DFPT Γ-point phonons with their ground state (14 atoms, 3×3×3 k-mesh): 10 min on 16 vCPUs (Intel Xeon).", "pydefect, finite-size charge corrections, 30 runs: 2 to 3 s each on 4 vCPUs (Intel Xeon), summing to 63 s.", "Its runs, timed or not, include those on the perfect crystal, and any on an element, but not those behind its hull of competing phases."]}}